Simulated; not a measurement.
{"formula": "DyPdGe", "space_group": "Pmmn", "property": "Bader charges", "method": {"name": "r²SCAN, with Bader's analysis of the density", "program": "our DFT code", "known_error": "In our tests on ten compounds of lanthanides with 4f in the core, our DFT code's charge on the lanthanide was 0.03 to 0.08 e higher than VASP's, and no other element's differed by more."}, "notes": ["Sites are numbered by element in the order of the structure's list, and are given only where an element's atoms differ by 0.05 e or more.", "A Bader charge is not an oxidation state: in a salt it's usually smaller, and in an alloy it also counts how the atoms share the space.", "Our own script averages the atoms' charges, and gives any maximum of the density on a bond between two like atoms of a non-metal or metalloid to those atoms.", "Electrons between the atoms, as in an electride, count as an atom's unless the density has a maximum there.", "The remaining notes are on the crystal's structure and ground state.", "Dy is calculated as trivalent, with its 4f electrons held in the core, so their moment and levels are left out. Its PAW file is pslibrary's, regenerated with an added f projector that was set by agreement with VASP."], "values": {"mean_charges_e": {"Dy": 1.63, "Pd": -0.99, "Ge": -0.63}, "charges_of_unlike_sites_e": {"Ge1": -0.71, "Ge2": -0.56}, "mean_basin_volumes_Å3": {"Dy": 16.3, "Pd": 21.5, "Ge": 20.0}}, "structure": {"origin_choice": 2, "cell": {"a": 4.388, "b": 13.952, "c": 7.554}, "sites": [["Dy", "2a", 0.25, 0.25, 0.2031], ["Dy", "2b", 0.25, 0.75, 0.2109], ["Dy", "4e", 0.25, 0.0016, 0.2847], ["Pd", "4e", 0.25, 0.1409, 0.5754], ["Pd", "4e", 0.25, 0.5954, 0.9182], ["Ge", "4e", 0.25, 0.1068, 0.9078], ["Ge", "4e", 0.25, 0.6532, 0.5907]], "relaxed_in": "r²SCAN", "starting_structure": "a calculated one from the Materials Project"}, "ground_state": {"method": "r²SCAN", "program": "our DFT code", "energy_above_hull_meV_per_atom": 0, "magnetic_order_without_4f_moments": "none"}, "run_times": {"this_property": ["Our DFT code, r²SCAN single point with Bader charges (24 atoms, 210 k-points): 57 s on 16 vCPUs (Intel Xeon)."]}}